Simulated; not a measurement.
{"formula": "Ti5Co4In", "space_group": "P4/mmm", "property": "optical response and colour of a metal", "method": {"name": "r²SCAN", "program": "dft", "known_error": "In our tests on 21 metals, its reflectance near 633 nm missed the measured one by 4 percentage points in the median, but by 19 to 28 in copper, TiN and AuAl₂, and in an earlier test by 38 in VN."}, "notes": ["The spectrum is that of independent particles, without local fields or spin–orbit coupling. The free electrons' damping isn't calculated, but taken as 0.1 eV. The transitions between bands are smeared by 0.1 eV, and their lifetimes, which would smooth peaks and dips, are left out.", "A reflectance is a flat surface's at normal incidence, and the colour is that of its mirror reflection in daylight. They and ε are means over polarisations. The film is free-standing and has that mean ε, and the sunlight is AM1.5G. The sphere is far smaller than the wavelength, and a value for a range is a mean over photon energy.", "These are the figures of the magnetic order that is given, and can change much with that order. The plasma energy and colour can be far off if the moments are false.", "The lowest plasmon is taken as the first energy at which ε₁ rises through zero with an ε₂ under 2, or under 5 if that zero is sharp. The strongest peak of energy loss can lie far higher. Over 8 eV ε₁ often grazes zero, so the plasmon can be many eV wide, and another zero could have counted. Its energy hasn't been tested against measurement.", "The remaining notes are on the crystal's structure and ground state.", "r²SCAN puts the magnetic metals Cr, Fe and Co too low in energy beside many of their compounds, so one that has been made can seem unstable, most of all where that element is among its competing phases.", "r²SCAN can give a metal moments that are too large, or that the real one lacks, and can choose the wrong order."], "caution": "The crystal's structure or ground state is in some doubt; see the notes after the results.", "values": {"unscreened_plasma_energy_of_free_electrons_eV": 3.17, "least_unscreened_plasma_energy_over_polarisations_eV": 2.51, "polarisation_of_plasmon_and_onset": "across c", "lowest_plasmon_eV": 14.94, "interband_onset_eV": null, "reflectance_percent": {"450 nm": 52, "550 nm": 49, "633 nm": 49, "650 nm": 49}, "permittivity_at_633_nm": {"ε1": 9.7, "ε2": 20}, "interband_ε2": {"0.5 eV": 69, "0.75 eV": 34, "1 eV": 20, "1.25 eV": 17, "1.5 eV": 18, "2 eV": 20, "3 eV": 24, "5 eV": 11}, "colour_CIELAB": {"L*": 75, "a*": 2, "b*": -3, "C*": 4}, "sunlight_absorbed_by_an_opaque_piece_percent": 47, "daylight_through_a_10_nm_film_percent": 21, "width_of_hyperbolic_range_eV": 0.0, "absorption_of_a_small_sphere_in_water_um2_per_um3": {"400 to 700 nm": 9.2, "700 to 1350 nm": 5.7}, "mean_interband_ε2_from_800_to_2500_nm": 27}, "structure": {"cell": {"a": 2.973, "c": 16.426}, "sites": [["Ti", "1a", 0, 0, 0], ["Ti", "2g", 0, 0, 0.1827], ["Ti", "2g", 0, 0, 0.3661], ["Co", "2h", 0.5, 0.5, 0.0912], ["Co", "2h", 0.5, 0.5, 0.2719], ["In", "1d", 0.5, 0.5, 0.5]], "relaxed_in": "r²SCAN", "starting_structure": "a calculated one from the Alexandria database"}, "ground_state": {"method": "r²SCAN", "program": "dft", "energy_above_hull_meV_per_atom": 28, "magnetic_order": "ferromagnetic", "kind_of_order_is_decided_in_this_method": false}, "notes_on_the_results": {"notes": ["The free electrons' plasma energy is 3.17 eV (3.5 across c and 2.5 along c). The plasmon is given for light polarised across c, where the crystal conducts best. That polarisation's ε₁ first rises through zero at 1.13 eV, but with an ε₂ of 16 that is too damped to count as a plasmon. The lowest zero that is sharp, or has little loss, is the plasmon at 14.94 eV.", "Up to 8 eV, the mean ε₂ of the transitions between bands has a local peak of 24 at 3.0 eV. For light polarised across c, the ε₂ of the transitions between bands is already over 1 at 0.3 eV, the lowest energy that is looked at, so no onset is given. A clear window, in which it stays under 1 just above the plasmon, is looked for only where the plasmon lies under 5 eV.", "The absorption of a small sphere of it in water has no strong, clear peak between 0.5 and 5 eV, but rises to 50 μm² per μm³ by 5 eV. The sphere's plasmon needs ε₁ near −3.5 and a small ε₂.", "From 3.18 eV to 3.60 eV, ε₁ is negative for one polarisation and positive for another, and that is the widest of several such stretches. But to count as hyperbolic it has to be larger in size than ε₂ in both, and no such range is 0.05 eV wide. Within that stretch it comes nearest at 3.24 eV, where ε is −0.93 + 23i across c and 0.76 + 21i along c.", "The remaining notes are on the crystal's structure and ground state.", "The magnetic order is undecided, since the lowest states are too close to rank with confidence."]}, "run_times": {"this_property": ["r²SCAN single point with independent-particle optics (10 atoms, 576 k-points, 288-point k-mesh for the optics, 166 bands, k·p interpolation between the k-points, spin-polarised): 4.0 min on 4 vCPUs (AMD EPYC)."]}}